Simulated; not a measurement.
{"formula": "La2NiPt4As3", "space_group": "P-4m2", "property": "orbital make-up of the electronic states", "method": {"name": "r²SCAN, with Löwdin's projections of the states", "program": "our DFT code", "known_error": "In our tests on 61 crystals, our DFT code and VASP agreed within 0.05 eV on a centre and 1 point on a share nine times in ten, but another choice of orbitals often changes a share by 10 to 60% of itself, and typically moves a centre by 0.1 eV, or by 0.3 for an early metal's d and 0.7 for a metal's p."}, "notes": ["Our DFT code projects the states on free atoms' orbitals, made orthogonal by Löwdin's method, and our own script averages over energy, so counts and shares are approximate.", "A shell's centre is the mean energy of the middle 80% of its filled states, over all its element's atoms, and its marks are the means around their 10% and 90% points. Its count includes its share of the bonds, so a formally empty shell has one too.", "Energies are from the Fermi level, and states are counted down to −12 eV, or −17 for La 5d, As 4s and As 4p. A shell may have gaps between its marks, so its centre is a mean and needn't be a level. Weight in a distant band can pull a mark far out, and the centre too.", "Densities of states are of both spins, and are converged to about 5%, except beside narrow peaks and in dips. Those at the Fermi level are averaged over about 0.1 eV, so beside a steep edge they take in its tail.", "The rest of the states lies in shells that aren't named, such as most elements' outer s, or in no orbital, as between the atoms. Most metals' empty p shells aren't projected on, so their neighbours' counts and shares take in part of that weight.", "The d shell of La is wide enough to take in part of the neighbours' states, so its weight in the filled states and at the Fermi level can be too high.", "The f shell of La is empty in the free atom, so its count is mixed in from other states, and its weight in the filled states and at the Fermi level depends much on the projection.", "These states are calculated without spin–orbit coupling, which would split Pt 5d.", "The remaining notes are on the crystal's structure and ground state.", "r²SCAN can give a metal moments that are too large, or that the real one lacks, and can choose the wrong order."], "values": {"filled_shells": {"La 5d": {"electrons_per_atom": 2.2, "centre_eV": -2.95, "lower_mark_eV": null, "upper_mark_eV": -0.4}, "La 4f": {"electrons_per_atom": 0.2, "centre_eV": -2.12, "lower_mark_eV": -5.2, "upper_mark_eV": -0.2}, "Ni 3d": {"electrons_per_atom": 8.8, "centre_eV": -1.49, "lower_mark_eV": -3.8, "upper_mark_eV": -0.4}, "Pt 5d": {"electrons_per_atom": 8.9, "centre_eV": -3.79, "lower_mark_eV": -5.7, "upper_mark_eV": -1.5}, "As 4s": {"electrons_per_atom": 1.6, "centre_eV": -12.15, "lower_mark_eV": -12.8, "upper_mark_eV": -5.9}, "As 4p": {"electrons_per_atom": 3.5, "centre_eV": -4.61, "lower_mark_eV": -6.8, "upper_mark_eV": -1.0}}, "states_at_the_fermi_level_per_eV_per_atom": 0.63, "mean_states_per_eV_per_atom_in_ranges_from_the_fermi_level": {"−1.5 to 0 eV": 0.84, "−0.3 to 0 eV": 0.75, "0 to 0.3 eV": 0.49, "0 to 1.5 eV": 0.42}, "shares_at_the_fermi_level_percent": {"Pt 5d": 28, "Ni 3d": 26, "La 5d": 17, "As 4p": 17, "La 4f": 3, "As 4s": 2, "the rest": 8}, "states_at_the_fermi_level_per_eV_per_atom_of_its_element": {"La 5d": 0.54, "La 4f": 0.096, "Ni 3d": 1.63, "Pt 5d": 0.44, "As 4s": 0.037, "As 4p": 0.35}}, "structure": {"cell": {"a": 4.4, "c": 9.885}, "sites": [["La", "2g", 0, 0.5, 0.2478], ["Ni", "1a", 0, 0, 0], ["Pt", "1c", 0.5, 0.5, 0.5], ["Pt", "1d", 0, 0, 0.5], ["Pt", "2g", 0, 0.5, 0.8836], ["As", "1b", 0.5, 0.5, 0], ["As", "2g", 0, 0.5, 0.6337]], "relaxed_in": "r²SCAN", "starting_structure": "a calculated one from the Alexandria database"}, "ground_state": {"method": "r²SCAN", "program": "our DFT code", "energy_above_hull_meV_per_atom": 105, "magnetic_order": "antiferromagnetic"}, "notes_on_the_results": {"notes": ["Part of La 5d lies far down, among the s bands, which pull its lower mark down to −8.4 eV, so that isn't given as a value.", "Within 1.5 eV of the Fermi level the density of states, per eV and atom and averaged over about 0.1 eV, is highest (1.10) at −1.20 eV. It stays above half of that from −2.18 to +0.08 eV, which reaches beyond those 1.5 eV. Within 1.5 eV of the Fermi level it is lowest (0.31) at +0.75 eV."]}, "run_times": {"this_property": ["Our DFT code, r²SCAN single point with density of states (20 atoms, 192 k-points, 900-point k-mesh for the density of states, spin-polarised): 3.6 min on 16 vCPUs (Intel Xeon)."]}}